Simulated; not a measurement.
{"formula": "Y2ZnSe4", "space_group": "Fd-3m", "property": "point defect", "of": {"defect": "Zn on Y's site"}, "method": {"name": "HSE06 supercell at one k-point, with the atoms held where r²SCAN+rVV10 left them after a search in PBEsol, and corrected for its size", "program": "VASP 6.6.1, with our DFT code for the band gap and the permittivities, and pydefect 0.10.1 for the correction", "known_error": "This sort of defect wasn't checked systematically, but donors' levels deeper than 0.1 eV were 0.3 eV from measured ones on average, and anion vacancies' 0.5 eV; it binds localised holes less deeply than our study in r²SCAN, by up to 2 eV in the widest gaps."}, "notes": ["Charges from +1 to −1 were calculated, in a supercell of 56 atoms whose images lie 11.4 Å apart. There, at one mean-value k-point, away from Γ, VASP relaxed ten defect structures with PBEsol, and then, with r²SCAN+rVV10, the best at each charge that the defect held. A relaxation stops, often at its first step in the second functional, once it is predicted to gain under 4 meV more in the first or 8 meV in the second, and that gain is counted. One that runs out of steps may have up to 50 meV left. The size correction (after Kumagai and Oba) uses a static permittivity of 14.6.", "This Zn has no valence electron left to give once the defect's charge is −1, so at +1 the further holes are on the host's atoms. Only the nearest neighbours are listed, so longer bonds may be left out.", "The remaining notes are on the crystal's structure and ground state.", "A real form can lie above another if it is made at high pressure or temperature. DFT can also misrank two forms, as r²SCAN puts rutile above anatase, and hcp Co above bcc."], "caution": "Some of these results are doubtful; see the notes after them.", "structure": {"origin_choice": 2, "cell": {"a": 11.412}, "sites": [["Y", "16c", 0, 0, 0], ["Zn", "8b", 0.375, 0.375, 0.375], ["Se", "32e", 0.2492, 0.2492, 0.2492]], "relaxed_in": "r²SCAN+rVV10", "starting_structure": "a calculated one from the Materials Project"}, "values": {"host_band_gap_eV": 1.06, "stable_charges": null, "transition_levels": [{"charges": "+1/-1", "above_valence_band_eV": null, "below_conduction_band_eV": null}]}, "ground_state": {"method": "r²SCAN+rVV10", "program": "our DFT code", "energy_above_hull_meV_per_atom": 47, "magnetic_order": "none"}, "notes_on_the_results": {"notes": ["VASP then ran HSE06 on three of the defect's structures and on the perfect cell, with the atoms held. Those are the states that were stable in r²SCAN or might become so, and the hybrid hasn't tested any other charge. The valence-band top is the perfect cell's highest level, moved by r²SCAN's step from its k-point to the true top, and the gap of 1.1 eV is HSE06's by our DFT code.", "As the Fermi level rises through the gap, the defect's charge seems to go from +1 to −1. (+1/−1) isn't settled: at a charge of 0, the study in r²SCAN, with self-interaction taken out, traps its hole, and the hybrid binds it less than that study does, and by under 0.6 eV if at all, on a structure from that study. Whatever that state's energy, the charges +1 and −1 cross 0.39 eV above the valence-band top and 0.67 eV below the conduction-band bottom, so the acceptor level is at least that deep. The charge of +1 may not be stable at all, since the state at a charge of 0 may lie lower.", "Counting from the valence-band top, the study from r²SCAN+rVV10's energies, in the same gap, has (+1/0) unsettled at 0.04 eV; (0/−1) at 0.43 eV. That study's energy at a charge of 0 isn't plain r²SCAN's, whose self-interaction tends to spread a carrier. The trapped hole's energy is taken from its orbital, as calculated in the same structure without that carrier.", "At a charge of −1, it has 6 Se at 2.71 Å, where Y had 6 Se at 2.84 Å. At a charge of +1, it has 5 Se at 2.38 to 2.92 Å, where Y had 6 Se at 2.84 Å (of which 1 Se is now 3.89 Å away), and lies 1.2 Å off the site, and 2 Se atoms have moved 0.8 to 1.0 Å towards the defect's site, and two Se have formed a bond of 2.42 Å.", "With self-interaction taken out, the study in r²SCAN traps a hole 0.43 eV from the valence-band top, at a charge of 0. Methods can differ by half an eV or more on such a carrier, even on one structure.", "These further numbers aren't settled. A state at a charge of 0 isn't counted, since a carrier is bound less than in r²SCAN with its self-interaction taken out. If it is counted, then by HSE06's own states, at +1, 0 and −1, the metastable (0/−1) lies 0.19 eV above the valence-band top.", "The remaining notes are on the crystal's structure and ground state.", "Another structure of this formula, one built by analogy with a form of Y₂ZnS₄, in space group Pnma, lies 24 meV per atom below the crystal.", "At its size, the gap in r²SCAN+rVV10 is typically 20 to 40% too narrow, by our tests, and can be under half the real one."]}, "run_times": {"this_property": ["Our DFT code, r²SCAN single point, 2 runs (14 atoms): 7 s (3×3×3 k-mesh) and 12 s (5×5×5 k-mesh) on 4 vCPUs (AMD EPYC).", "Our DFT code, r²SCAN single point with band energies, 2 runs (14 atoms, 4×4×4 k-mesh): 11 s (bands at 2 k-points) and 21 s (bands at 32 k-points) on 4 vCPUs (AMD EPYC).", "Our DFT code, HSE06 single point (14 atoms, 4×4×4 k-mesh): 40 s on 16 vCPUs (Intel Xeon).", "Our DFT code, r²SCAN single point with band energies (14 atoms, 4×4×4 k-mesh, bands at 4 k-points): 13 s on 4 vCPUs (Intel Xeon).", "Our DFT code, r²SCAN DFPT Γ-point phonons, permittivity and Born charges with their ground state (14 atoms, 5×5×5 k-mesh, 7×7×7 k-mesh for the density and further k-points of its own for the field's response): 74 s on 16 vCPUs (AMD EPYC).", "pydefect, finite-size charge corrections, 17 runs: 2 to 4 s each on 4 vCPUs (Intel Xeon), summing to 41 s.", "Its runs, timed or not, include those on the perfect crystal, and the semilocal search for the defect's structures."]}}